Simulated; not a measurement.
{"formula": "Cu3FeS4", "space_group": "I-42m", "property": "magnetic moments under pressure", "method": {"name": "r²SCAN, from cells of slightly less and more volume with the shape and atoms relaxed, at 0 K", "program": "dft", "known_error": "In our tests of r²SCAN on three strongly magnetic metals, the net moment's fall with pressure was within 12% of the measured one in two of them, but three times too small in YFe₂, and in 29 crystals whose d ln m/d ln V was 1 or more, another meta-GGA found no magnetic order in half, and typically differed by a factor of two in the rest."}, "notes": ["The remaining notes are on the crystal's structure and ground state.", "Without a U, r²SCAN can turn an insulating sulfide or selenide with moments into a metal, as r²SCAN did GaV₄S₈ in our tests, though most such metals had no gap in HSE06 either.", "r²SCAN can give a metal moments that are too large, or that the real one lacks, and can choose the wrong order."], "structure": {"cell": {"a": 5.216, "c": 10.363}, "sites": [["Cu", "2a", 0, 0, 0], ["Cu", "4d", 0, 0.5, 0.25], ["Fe", "2b", 0, 0, 0.5], ["S", "8i", 0.2477, 0.2477, 0.3758]], "relaxed_in": "r²SCAN", "starting_structure": "a calculated one from the Materials Project"}, "values": {"log_moment_slope_with_log_volume": 0.91, "hydrostatic_bulk_modulus_GPa": 85.4}, "ground_state": {"method": "r²SCAN", "program": "dft", "energy_above_hull_meV_per_atom": 5, "magnetic_order": "ferromagnetic"}, "notes_on_the_results": {"notes": ["With 2% less and more volume (steps of 0.02 in ln V), and the shape and atoms relaxed, in the same magnetic order, the pressure changes by +1.78 and −1.63 GPa, which is a bulk modulus of 85.4 GPa. Each 1% of volume changes a by 0.33% and c by 0.35%.", "The integral of the spin density's size, which is 0.55 μB per atom, changes by −1.84% when squeezed and by +1.80% when stretched, so d ln m/d ln V is 0.91. The net moment changes by +0.004 and −0.004 μB per formula unit."]}, "run_times": {"this_property": ["r²SCAN relaxation in a fixed cell, 5 runs (8 atoms, 600 k-points, spin-polarised): from 13 s (1 step) to 23 s (3 steps) on 16 vCPUs (AMD EPYC), summing to 84 s."]}}